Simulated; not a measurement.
{"formula": "NiPdSi2", "space_group": "P2_1/m", "property": "core-level shift in X-ray photoemission", "of": {"line": "Si 2p", "reference": "silicon, in space group 227"}, "method": {"name": "r²SCAN without spin–orbit coupling, with a core electron lifted to the Fermi level on one atom in a supercell of 32 atoms, and the valence electrons relaxed (ΔSCF). Our own script subtracts the reference crystal's result", "program": "VASP 6.6.1, with our DFT code and pydefect 0.10.1 for a charged supercell's images", "known_error": "In our tests on 43 lines of metals it missed the measured shifts by 0.3 eV on average, and Pd's and Pt's in intermetallics were about 0.6 too high."}, "notes": ["The reference is counted from its valence band's top, so the shift is higher than it would be from its Fermi level, by up to its gap. The reference's hole is corrected for its periodic images, and that is subtracted with it.", "The sites of Si are numbered as the structure lists them, and a value without a site is the mean over its atoms.", "A positive shift is a higher binding energy than the reference's. The initial-state part is from the level's depth in the ground state, and the screening part is positive where the hole is screened less well than in the reference. Satellites, vibrations and surfaces are left out.", "The level's depth is from the crystal's own cell, and the screening part from two runs of the supercell with the same settings, with the hole and without. There the hole's atom is a species of its own, and the others may have softer PAW files.", "The reference was calculated at its measured structure."], "caution": "The crystal's structure or ground state is in some doubt; see the notes after the results.", "values": {"binding_energy_from_the_fermi_level_eV": 99.47, "binding_energy_shift_eV": 0.68, "initial_state_part_eV": 1.12, "screening_part_eV": -0.44, "binding_energy_from_the_fermi_level_by_site_eV": {"Si1": 99.47, "Si2": 99.47}, "binding_energy_shift_by_site_eV": {"Si1": 0.68, "Si2": 0.68}, "initial_state_part_by_site_eV": {"Si1": 1.13, "Si2": 1.12}, "screening_part_by_site_eV": {"Si1": -0.45, "Si2": -0.44}, "counted_from": "the Fermi level", "reference_counted_from": "the valence band's top"}, "structure": {"cell": {"a": 5.359, "b": 3.41, "c": 5.86, "beta": 90.45}, "sites": [["Ni", "2e", 0.0071, 0.25, 0.3098], ["Pd", "2e", 0.5031, 0.25, 0.1958], ["Si", "2e", 0.1587, 0.25, 0.9208], ["Si", "2e", 0.704, 0.25, 0.578]], "relaxed_in": "r²SCAN", "starting_structure": "an ordered model of a disordered alloy, made by putting other elements into a structure from the Materials Project or the Crystallography Open Database and relaxing it with the learned potential PET-OMat"}, "ground_state": {"method": "r²SCAN", "program": "our DFT code", "energy_above_hull_meV_per_atom": 38, "magnetic_order": "none"}, "notes_on_the_results": {"notes": ["The remaining notes are on the crystal's structure and ground state.", "Another structure of this formula, one from the Materials Project in space group Pmc2_1, lies 9 meV per atom below the crystal."]}, "run_times": {"this_property": ["Our DFT code, r²SCAN DFPT permittivity and Born charges with their ground state (2 atoms, 9×9×9 k-mesh, further k-points of its own for the field's response): 3 s on 4 vCPUs (AMD EPYC).", "pydefect, image-charge correction: 2 s on 4 vCPUs (AMD EPYC).", "Its runs, timed or not, include those on its reference."]}}